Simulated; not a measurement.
{"formula": "Fr2CoCl5", "space_group": "I4mm", "property": "electric field gradients and quadrupole couplings", "method": {"name": "r²SCAN+U+rVV10 (U = 2.3 eV on Co)", "program": "dft", "known_error": "In our tests on 74 crystals, none a known magnet or with a U, 83 quadrupole couplings lay typically 10% from the measured ones, but small ones can be far off, and in four salts with nearly degenerate d orbitals Fe's Mössbauer splittings were mostly 1.6 to 3 times too large."}, "notes": ["The gradients are for atoms at rest. Vzz is the tensor's principal value of largest size. A coupling is the size of eQVzz/h, for the isotope's tabulated quadrupole moment Q (Stone, IAEA, INDC(NDS)-0833, 2021). A site's number counts its element's sites in the structure's order.", "We haven't compared a gradient at Fr with measurement, so the known error doesn't cover it.", "The values leave out spin–orbit coupling.", "The remaining notes are on the crystal's structure and ground state.", "Nearly all the compounds of Fr from which the hull is built are copies of like elements' compounds, so a missing competing phase is likelier than usual.", "In our tests on five chlorides and bromides, the gap in r²SCAN with a U was up to 1.5 eV too narrow.", "r²SCAN+U+rVV10 can choose the wrong magnetic order, or give one to a crystal that really has none."], "caution": "The crystal's structure or ground state is in some doubt; see the notes after the results.", "structure": {"cell": {"a": 7.29, "c": 10.103}, "sites": [["Fr", "4b", 0, 0.5, 0], ["Co", "2a", 0, 0, 0.2164], ["Cl", "2a", 0, 0, 0.9851], ["Cl", "8c", 0.2161, 0.2161, 0.2524]], "relaxed_in": "r²SCAN+U+rVV10 (U = 2.3 eV on Co)", "starting_structure": "a guess, made by putting other elements into another crystal's structure, with its cell estimated from like compounds, by learned potentials and a fit to DFT's volumes"}, "values": {"sites": {"Fr": {"Vzz_1e21_V_per_m2": 17.4, "asymmetry": 0.15}, "Co": {"Vzz_1e21_V_per_m2": -6.78, "asymmetry": 0.21, "isotope": "59Co", "quadrupole_coupling_size_MHz": 68.9, "highest_NQR_line_MHz": 14.7}, "Cl1": {"Vzz_1e21_V_per_m2": 9.58, "asymmetry": 0.31, "Vzz_axis": "along c (towards a neighbouring Co)", "isotope": "35Cl", "quadrupole_coupling_size_MHz": 18.9, "highest_NQR_line_MHz": 9.62}, "Cl2": {"Vzz_1e21_V_per_m2": 18.9, "asymmetry": 0.29, "Vzz_axis": "towards a neighbouring Co", "isotope": "35Cl", "quadrupole_coupling_size_MHz": 37.3, "highest_NQR_line_MHz": 18.9}}}, "ground_state": {"method": "r²SCAN+U+rVV10", "program": "dft", "energy_above_hull_meV_per_atom": 72, "magnetic_order": "ferromagnetic"}, "notes_on_the_results": {"notes": ["By Löwdin's projections, Cl1's p orbital along the axis of Vzz holds 1.78 electrons, and the two across it 1.94 each on average; Cl2's p orbital along the axis of Vzz holds 1.64 electrons, and the two across it 1.95 each on average. These counts move charge from anions to cations, so they compare only between sites with like neighbours, and to about 0.03 electron. In our tests such counts followed large changes of a gradient, but not always those of about 10%.", "The gradients are those of the magnetic state, whose order, uneven filling of the orbitals or slight distortion can give a site a gradient or an asymmetry that the structure's symmetry forbids. Where it makes a site's atoms differ, the largest is given. Vzz runs from +16.8 to +17.4 at Fr. An NQR line leaves out the hyperfine field of that order, which would split it.", "The remaining notes are on the crystal's structure and ground state.", "The electrons with a U may settle in several states, and this is the lowest that a search found in this cell."]}, "run_times": {"this_property": ["r²SCAN+U+rVV10 single point with electric field gradients (8 atoms, 256 k-points, spin-polarised): 48 s on 16 vCPUs (Intel Xeon).", "r²SCAN+U+rVV10 single point (8 atoms, 256 k-points, spin-polarised): 89 s on 16 vCPUs (Intel Xeon).", "Together these used 37 vCPU-minutes."]}}